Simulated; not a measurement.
{"formula": "ZnSb2O6", "space_group": "P4_2/mnm", "property": "relaxed structure and ground state", "method": {"name": "PBEsol", "program": "dft", "in_general": "The crystal is relaxed with density functional theory in a plane-wave PAW code, using PBEsol, a GGA functional, with spin. DFT starts from a learned potential's guess (PET-MAD or PET-OMat) where that lies near the starting structure, and from the starting structure too where the guess goes far. A few collinear magnetic orders are tried wherever a moment survives, and the relaxation keeps the starting symmetry unless such an order lowers it. All this is at 0 K, for perfectly ordered crystals, without zero-point energy, spin–orbit coupling, a Hubbard U or long-range dispersion forces."}, "values": {"volume_Å3_per_atom": 11.41, "density_g_per_cm3": 6.55, "formation_energy_eV_per_atom": -1.469, "band_gap_eV": 0.82, "least_direct_gap_eV": 0.82, "magnetic_order": "none"}, "structure": {"cell": {"a": 4.692, "c": 9.33}, "sites": [["Zn", "2a", 0, 0, 0], ["Sb", "4e", 0, 0, 0.3323], ["O", "4f", 0.3101, 0.3101, 0], ["O", "8j", 0.3019, 0.3019, 0.328]], "relaxed_in": "PBEsol", "starting_structure": "a measured one from the Crystallography Open Database", "before_relaxation": {"space_group": "P4_2/mnm", "cell": {"a": 4.664, "c": 9.263}, "sites": [["Zn", "2a", 0, 0, 0], ["Sb", "4e", 0, 0, 0.3322], ["O", "4f", 0.315, 0.315, 0], ["O", "8j", 0.304, 0.304, 0.325]]}}, "measured": ["Measured at an unlisted temperature: a = 4.664 Å and c = 9.263 Å (Ercit et al., The Canadian Mineralogist, 2002; COD 9004697). The relaxed volume is 1.9% larger. In the measured cell, the relaxed fractional coordinates put every atom within 0.04 Å of its measured place."], "notes_on_the_results": {"notes": ["Relaxed ZnSb₂O₆: space group P4_2/mnm, 18 atoms in the primitive cell, 11.41 Å³ per atom, 6.55 g/cm³", "Neighbours: Zn has 6 O (2 at 2.06 and 4 at 2.07 Å) [ZnO₆ octahedron, angles 79 to 101°]. Sb has 6 O (2 at 1.99, 2 at 2.00 and 2 at 2.01 Å) [SbO₆ octahedron, angles 78 to 100°]. O1 has 2 Sb at 2.01 Å and 1 Zn at 2.06 Å. O2 has 2 Sb at 1.99 and 2.00 Å and 1 Zn at 2.07 Å. The shortest Zn–Sb distance is 3.10 Å and Sb–Sb 3.13 Å.", "Formation energy: −1.469 eV per atom, from hcp Zn (space group P6_3/mmc), rhombohedral Sb (space group R-3m) and O₂ molecules.", "Magnetism: no moments survive from a start with parallel spins.", "Band gap (PBEsol): 0.82 eV, direct, at Γ."]}, "run_times": {"this_calculation": ["PBEsol single point, 3 runs (18 atoms): from 7 s (75 k-points, spin-polarised) to 17 s (256 k-points) on 4 vCPUs, summing to 34 s.", "PBEsol relaxation (18 atoms, 100 k-points, 6 steps): 11 s on 4 vCPUs (AMD EPYC).", "PBEsol single point with band energies, 2 runs (18 atoms, 128 k-points): 12 s (bands at 22 k-points) and 18 s (bands at 65 k-points) on 4 vCPUs (Intel Xeon).", "Together these used 5.0 vCPU-minutes."]}}